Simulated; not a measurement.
{"formula": "DyAu3Al7", "space_group": "R-3c", "property": "Bader charges", "method": {"name": "r²SCAN, with Bader's analysis of the density", "program": "our DFT code", "known_error": "In our tests on ten compounds of lanthanides with 4f in the core, our DFT code's charge on the lanthanide was 0.03 to 0.08 e higher than VASP's, and no other element's differed by more."}, "notes": ["Sites are numbered by element in the order of the structure's list, and are given only where an element's atoms differ by 0.05 e or more.", "A Bader charge is not an oxidation state: in a salt it's usually smaller, and in an alloy it also counts how the atoms share the space.", "Our own script averages the atoms' charges, and gives any maximum of the density on a bond between two like atoms of a non-metal or metalloid to those atoms.", "Electrons between the atoms, as in an electride, count as an atom's unless the density has a maximum there.", "The values leave out spin–orbit coupling.", "The remaining notes are on the crystal's structure and ground state.", "Dy is calculated as trivalent, with its 4f electrons held in the core, so their moment and levels are left out. Its PAW file is pslibrary's, regenerated with an added f projector that was set by agreement with VASP.", "The ground state's values with spin–orbit coupling are our DFT code's without it, plus the changes that VASP finds in r²SCAN, since our DFT code can't add it with our PAW files that hold 4f electrons in the core."], "values": {"mean_charges_e": {"Dy": 1.62, "Au": -3.7, "Al": 1.36}, "charges_of_unlike_sites_e": {"Al1": 1.3, "Al2": 1.37}, "mean_basin_volumes_Å3": {"Dy": 16.9, "Au": 36.0, "Al": 10.1}}, "structure": {"cell": {"a": 8.048, "c": 20.946}, "sites": [["Dy", "6b", 0, 0, 0], ["Au", "18e", 0.3251, 0, 0.25], ["Al", "6a", 0, 0, 0.25], ["Al", "36f", 0.01, 0.205, 0.1371]], "relaxed_in": "r²SCAN", "starting_structure": "a measured one from the Crystallography Open Database"}, "ground_state": {"method": "r²SCAN", "program": "our DFT code", "energy_above_hull_meV_per_atom": 0, "magnetic_order_without_4f_moments": "none"}, "run_times": {"this_property": ["Our DFT code, r²SCAN single point with Bader charges (22 atoms, 6×6×6 k-mesh): 21 s on 16 vCPUs (AMD EPYC)."]}}